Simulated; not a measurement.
{"step": "CH3CH(CH3)O* → CH3C(CH3)O* + H*", "face": "Pt(111)", "about": "Part of a network of reactions for the thermal atomic layer deposition of Pt on itself. The slab was cut from the crystal at rev-vdW-DF2's lattice (a = 3.954 Å), and is 6.8 Å thick, with its lowest 50% of atoms held. In rev-vdW-DF2's tests of this slab with Cl, CO and an adatom, a finer k-mesh than the energies' moved an energy of adsorption by up to 0.02 eV (1.5%), a wider cell (where the site was the same) by 0.03 eV (1.7%), and more held layers by 0.04 eV (2.7%), where the percentages are of those energies' mean size.", "method": "Plane-wave PAW DFT in our DFT code. rev-vdW-DF2 made the structures and vibrations, from starts that learned potentials proposed, and r²SCAN+rVV10, optB88-vdW and RPBE are single points on those structures. optB88-vdW is close kin to rev-vdW-DF2, so their agreement shows little, and RPBE has no dispersion, so it binds large fragments too weakly. A star marks what is adsorbed. Each fragment is alone in its cell on a clean face, where a film that grows is crowded and rough. Energies are electronic, with no zero-point energy unless they say so. The slab is Pt76, with its lowest 38 atoms held, in a cell of 1.29 nm² by 25 Å, with a dipole correction. Its k-mesh is 2×2 shifted for structures and 3×3 shifted for energies, which are extrapolated from a Gaussian smearing of 0.2 eV. Each energy had a search for lower electronic states. rev-vdW-DF2's also tested for a magnet, and the other methods have spin only where it found one. Wavenumbers are with the slab held still, so by the reduced mass the stretch of a bond to one of its atoms is too low, by up to about half where that atom is much the lighter. Reactants and products are each at their lowest found, and apart, from runs that aren't among those timed here. Atoms count as bonded within 1.22 times the sum of their covalent radii plus 0.1 Å, and hollows of different stacking aren't told apart.", "search": "The learned potential PET-MAD began 18 scans and 40 guesses with the bonds half made, and refined the lowest, which it also tried at 24 other places. Another learned potential climbed from 32 copies of the lowest tops. DFT tried 2 of the lowest paths, and a lower one may exist. Moves between sites and conformers are taken to be faster than the step. One calculator jumped between all these structures, which is the likely cause of any warning on its trajectory's energy.", "known_errors": ["Against 15 barriers of small molecules on Ru, Rh, Ir and NiAl, derived from measurements (three are those of functionals that match molecular beams, one of them RPBE), the mean absolute error was 0.41 eV (46% of the mean size) in rev-vdW-DF2, 0.50 (55%) in r²SCAN+rVV10, 0.35 (39%) in optB88-vdW and 0.16 (18%) in RPBE. On average rev-vdW-DF2 put the 7 from the gas 0.56 eV (77%) too low, the 5 splittings on the surface 0.29 eV (31%) too low and the 3 recombinations 0.28 eV (22%) too high. In rev-vdW-DF2, 29 differences between them of over 0.2 eV (0.87 on average) were 58% off, and 86% had the right sign. So rev-vdW-DF2 missed our pass mark (0.2 eV and 25%, with differences under 50% off and 85% right in sign). RPBE met it. Trends between faces are barely tested. No measured case had a halogen, a precursor or a large ligand, or was on Mo or a silicide.", "A random 162 steps were searched again on PET-MAD alone, about three times as hard and from another seed. In rev-vdW-DF2 its top was over 0.1 eV lower (about 14% of a typical barrier) in 24, and that much higher in 11. Only 10 of the lower ones were converged saddles that lead to the products, and those were at most 0.5 eV lower.", "As a test of the program alone, VASP made r²SCAN+rVV10 single points on the same structures for 1099 steps of smaller fragments without spin. Its barriers differed from our DFT code's by a mean 0.004 eV (0.6% of their mean size), and by at most 0.03."], "outcome": "The top is a saddle that was converged on DFT's forces, with a negative curvature along its mode. DFT relaxations from its two sides gave the structures before and after it. Those could stop at 0.05 eV/Å, so either may be a shelf and no true minimum.", "top_above_the_reactants_eV": {"rev-vdW-DF2": 0.22, "r²SCAN+rVV10": 0.34, "optB88-vdW": 0.23, "RPBE": 0.04, "range": "0.30 eV, 145% of their mean size (0.12 eV without RPBE)"}, "reaction_energy_eV": {"rev-vdW-DF2": -0.49, "r²SCAN+rVV10": -0.42, "optB88-vdW": -0.44, "RPBE": -0.82, "range": "0.40 eV, 74% of their mean size (0.07 eV without RPBE)", "signs": "agree"}, "rates": {"about": "By transition-state theory, at kT/h over the highest in free energy of the top and the two sides, with no tunnelling, diffusion or count of equivalent paths. Where two fragments meet, a constant is per site, and is to be multiplied by both coverages. The adsorbate's atoms vibrate harmonically on a rigid slab, with imaginary modes and those under 50 cm⁻¹ raised to that, which understates the entropy of what is loosely bound.", "°C": [200, 300, 400], "forward": {"rev-vdW-DF2_zero_point_change_to_the_top_eV": -0.19, "rev-vdW-DF2_prefactor_over_the_top_at_300_°C_per_s": "7.3e+12", "log10_rate_constant_per_s": {"rev-vdW-DF2": [12.4, 12.6, 12.7], "r²SCAN+rVV10": [11.2, 11.5, 11.8], "optB88-vdW": [12.3, 12.5, 12.6], "RPBE": [13.0, 13.1, 13.1], "range": [1.8, 1.6, 1.3], "range_without_RPBE": [1.2, 1.1, 0.9]}}, "backward": {"rev-vdW-DF2_zero_point_change_to_the_top_eV": 0.01, "rev-vdW-DF2_prefactor_over_the_top_at_300_°C_per_s": "7.6e+11", "log10_rate_constant_per_s": {"rev-vdW-DF2": [4.2, 5.5, 6.5], "r²SCAN+rVV10": [3.7, 5.1, 6.1], "optB88-vdW": [4.5, 5.8, 6.7], "RPBE": [1.2, 3.1, 4.4], "range": [3.3, 2.7, 2.3], "range_without_RPBE": [0.8, 0.7, 0.6]}}}, "in_rev-vdW-DF2": {"apart": {"CH3CH(CH3)O*": "O to 3 Pt", "CH3C(CH3)O*": "O to 1 Pt", "H*": "H to 3 Pt"}, "along_the_path": {"before": {"eV_against_the_top_on_the_structures_mesh": -0.03, "parting_C5–H6_Å": 1.19, "bonded": "H to 1 Pt; O to 1 Pt"}, "top": {"eV_against_the_top_on_the_structures_mesh": 0.0, "parting_C5–H6_Å": 1.41, "bonded": "H to 1 Pt; O to 1 Pt"}, "after": {"eV_against_the_top_on_the_structures_mesh": -0.67, "parting_C5–H6_Å": 3.38, "bonded": "H to 1 Pt; O to 1 Pt"}}, "at_the_top": {"bonds_to_the_slab_Å": {"H6–Pt(s)": [1.7], "O11–Pt(s)": [2.08]}, "own_bonds_Å": {"C1–C5": 1.52, "C5–C7": 1.51, "C5–O11": 1.32}, "bader_charge_e": -0.11, "bader_charges_e": {"C1": 0.02, "C5": 0.68, "C7": 0.01, "O11": -0.99}, "work_function_eV": {"clean": 5.95, "with_it": 5.23}, "d_band_centre_of_the_bonded_atoms_when_clean_eV": -2.18, "largest_move_of_a_slab_atom_Å": 0.09, "wavenumbers_cm-1": "541i 60 83 99 136 192 200 218 303 401 485 604 767 841 895 944 1004 1019 1167 1231 1326 1342 1387 1400 1417 1424 1515 2873 2937 2957 3010 3028 3039", "structure_Å": "C1 0.00 0.00 3.62; H2 0.49 0.44 4.50; H3 -0.59 0.78 3.12; H4 -0.67 -0.81 3.96; C5 1.08 -0.53 2.69; H6 0.23 -1.10 1.72; C7 1.82 -1.76 3.15; H8 2.54 -2.10 2.38; H9 1.14 -2.59 3.38; H10 2.39 -1.50 4.05; O11 1.77 0.43 2.10; Pt(s) -0.02 -1.34 0.05; Pt(s) 2.26 0.34 0.09"}}, "run_times": ["a search for a fragment's poses with the learned potential PET-MAD (87 atoms): 945 s on 16 vCPUs (Intel Xeon).", "a search for a step's saddles with the learned potential PET-MAD (87 atoms): 1,064 s on 16 vCPUs (Intel Xeon).", "rev-vdW-DF2 search for a saddle and its ends in our DFT code, with the learned potential PET-MAD choosing the steps (87 atoms): 967 s on 16 vCPUs (AMD EPYC).", "rev-vdW-DF2 relaxation of a slab in our DFT code (76 atoms): 85 s on 16 vCPUs (Intel Xeon).", "rev-vdW-DF2 single point on a slab in our DFT code, with a search for lower electronic states, 3 runs (76 to 87 atoms): 26 to 649 s each on 16 vCPUs (AMD EPYC).", "r²SCAN+rVV10 single point on a slab in our DFT code, with a search for lower electronic states, 2 runs (76 to 87 atoms): 201 to 435 s each on 16 vCPUs (AMD EPYC, Intel Xeon).", "optB88-vdW single point on a slab in our DFT code, with a search for lower electronic states, 2 runs (76 to 87 atoms): 106 to 262 s each on 16 vCPUs (AMD EPYC, Intel Xeon).", "RPBE single point on a slab in our DFT code, with a search for lower electronic states, 2 runs (76 to 87 atoms): 88 to 125 s each on 16 vCPUs (Intel Xeon).", "searches for saddles and their ends with a learned potential, and not DFT (87 atoms): 21 s on one shared H100.", "rev-vdW-DF2 force constants of an adsorbate by finite differences in our DFT code, 2 runs (87 atoms): 760 to 2,059 s each on 16 vCPUs (AMD EPYC, Intel Xeon)."]}